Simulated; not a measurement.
{"formula": "Pd20Te7", "space_group": "R-3", "property": "Bader charges", "method": {"name": "r²SCAN, with Bader's analysis of the density", "program": "our DFT code", "known_error": "In our tests on over 100 crystals, our DFT code's and VASP's mean charges of an element differed by 0.01 e in the median, and by about 0.3 e at most, in perchlorates, where our DFT code's match a calculation with all the electrons."}, "notes": ["A Bader charge is not an oxidation state: in a salt it's usually smaller, and in an alloy it also counts how the atoms share the space.", "Our own script averages the atoms' charges, and gives any maximum of the density on a bond between two like atoms of a non-metal or metalloid to those atoms.", "Electrons between the atoms, as in an electride, count as an atom's unless the density has a maximum there.", "The values leave out spin–orbit coupling."], "values": {"mean_charges_e": {"Pd": -0.12, "Te": 0.33}, "mean_basin_volumes_Å3": {"Pd": 16.5, "Te": 19.2}}, "structure": {"cell": {"a": 11.962, "c": 11.25}, "sites": [["Pd", "6c", 0, 0, 0.3787], ["Pd", "18f", -0.0037, 0.2263, 0.4543], ["Pd", "18f", 0.0342, 0.1719, 0.1803], ["Pd", "18f", 0.0543, 0.263, 0.9333], ["Te", "3a", 0, 0, 0], ["Te", "18f", 0.0335, 0.2315, 0.6858]], "relaxed_in": "r²SCAN", "starting_structure": "a calculated one from the Materials Project"}, "ground_state": {"method": "r²SCAN", "program": "our DFT code", "energy_above_hull_meV_per_atom": 0, "magnetic_order": "none"}, "run_times": {"this_property": ["Our DFT code, r²SCAN single point with Bader charges (27 atoms, 250 k-points): 43 s on 16 vCPUs (AMD EPYC)."]}}